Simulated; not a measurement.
{"formula": "SrYCuSe3", "space_group": "Cmcm", "property": "orbital make-up of the electronic states", "method": {"name": "r²SCAN, with Löwdin's projections of the states", "program": "our DFT code", "known_error": "In our tests on 61 crystals, our DFT code and VASP agreed within 0.05 eV on a centre and 1 point on a share nine times in ten, but another choice of orbitals often changes a share by 10 to 60% of itself, and typically moves a centre by 0.1 eV, or by 0.3 for an early metal's d and 0.7 for a metal's p."}, "notes": ["Our DFT code projects the states on free atoms' orbitals, made orthogonal by Löwdin's method, and our own script averages over energy, so counts and shares are approximate.", "A shell's centre is the mean energy of the middle 80% of its filled states, over all its element's atoms, and its marks are the means around their 10% and 90% points. Its count includes its share of the bonds, so a formally empty shell has one too.", "Energies are from the valence-band top, and states are counted down to −12 eV, or −17 for Y 4d and Se 4p. A shell may have gaps between its marks, so its centre is a mean and needn't be a level. Weight in a distant band can pull a mark far out, and the centre too.", "The shares of the highest filled and the lowest empty state are means over any states that are degenerate with them. Those within 0.3 eV can differ, since a flatter band nearby can outweigh that state.", "The rest of the states lies in shells that aren't named, such as most elements' outer s, or in no orbital, as between the atoms. Most metals' empty p shells aren't projected on, so their neighbours' counts and shares take in part of that weight.", "The empty d shell of Sr is projected on for the shares, and not for the counts.", "The d shells of Sr and Y are wide enough to take in part of the neighbours' states, so their weight in the filled states can be too high.", "These states are calculated without spin–orbit coupling, which would split Se 4p.", "The remaining notes are on the crystal's structure and ground state.", "r²SCAN puts Cu's and Ag's filled d levels too high, so such a compound's gap is typically 0.6 to 1.1 eV too narrow, and can close."], "structure": {"cell": {"a": 4.088, "b": 13.546, "c": 10.622}, "sites": [["Sr", "4c", 0, 0.2487, 0.25], ["Y", "4a", 0, 0, 0], ["Cu", "4c", 0, 0.5284, 0.25], ["Se", "4c", 0, 0.9222, 0.25], ["Se", "8f", 0, 0.3616, 0.5677]], "relaxed_in": "r²SCAN", "starting_structure": "a calculated one, made by putting other elements into a structure from the Materials Project or the Crystallography Open Database and relaxing it with the learned potential PET-OMat"}, "values": {"filled_shells": {"Y 4d": {"electrons_per_atom": 1.9, "centre_eV": null, "lower_mark_eV": null, "upper_mark_eV": -1.1}, "Cu 3d": {"electrons_per_atom": 9.8, "centre_eV": -1.86, "lower_mark_eV": -3.3, "upper_mark_eV": -0.7}, "Se 4p": {"electrons_per_atom": 5.0, "centre_eV": -2.78, "lower_mark_eV": -4.3, "upper_mark_eV": -0.8}}, "shares_within_0.3_eV_of_the_valence_band_top_percent": {"Se 4p": 58, "Cu 3d": 37, "Y 4d": 2, "Sr 4d": 2, "the rest": 2}, "shares_within_0.3_eV_of_the_conduction_band_bottom_percent": {"Y 4d": 59, "Sr 4d": 25, "Se 4p": 7, "Cu 3d": 4, "the rest": 6}, "shares_of_the_highest_filled_state_percent": {"Se 4p": 64, "Cu 3d": 35, "Sr 4d": 1, "the rest": 1}, "shares_of_the_lowest_empty_state_percent": {"Y 4d": 57, "Sr 4d": 26, "Cu 3d": 6, "Se 4p": 5, "the rest": 6}}, "ground_state": {"method": "r²SCAN", "program": "our DFT code", "energy_above_hull_meV_per_atom": 0, "magnetic_order": "none"}, "notes_on_the_results": {"notes": ["Part of Y 4d lies far down, among the s bands, which pull its lower mark down to −11.2 eV, and can pull its centre too, which comes out at −3.55 eV, so neither is given as a value."]}, "run_times": {"this_property": ["Our DFT code, r²SCAN single point with density of states, 2 runs (12 atoms, 147 k-points, 1,176-point k-mesh for the density of states): 40 to 44 s each on 16 vCPUs (AMD EPYC).", "Of these, the runs added for the analysis of the shells (methods run: r²SCAN) used 12 vCPU-minutes.", "Of these, the runs added for the analysis of the band edges (methods run: r²SCAN) used 11 vCPU-minutes.", "A calculation may also rest on runs that weren't added for it."]}}